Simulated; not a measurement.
{"formula": "Na2TbWO4(PO4)", "space_group": "Ibca", "property": "band gap under pressure", "method": {"name": "r²SCAN, from cells of slightly less and more volume with the shape and atoms relaxed, at 0 K", "program": "our DFT code", "known_error": "In our tests of r²SCAN on nine mostly stiff crystals without moments, the gap's dE/d ln V was on average 1.0 eV from the measured one and its dE/dP 7 meV per GPa, though a soft crystal's error per GPa can be many times that; none of those tests used our PAW files with 4f in the core."}, "notes": ["The slopes leave out spin–orbit coupling, which can change them.", "The remaining notes are on the crystal's structure and ground state.", "Tb is calculated as trivalent, with its 4f electrons held in the core, so their moment and levels are left out. Its PAW file is pslibrary's, regenerated with an added f projector that was set by agreement with VASP.", "Tb's filled 4f level can really lie above the anions' bands, and narrow the gap greatly.", "The gap in r²SCAN is usually too narrow, unless a real 4f level lies inside it.", "The ground state's values with spin–orbit coupling are our DFT code's without it, plus the changes that VASP finds in r²SCAN, since our DFT code can't add it with our PAW files that hold 4f electrons in the core."], "caution": "Some of these results are doubtful; see the notes after them.", "values": {"gap_slope_with_pressure_meV_per_GPa": null, "gap_slope_with_log_volume_eV": null, "least_direct_gap_slope_with_log_volume_eV": null, "hydrostatic_bulk_modulus_GPa": 64.2}, "structure": {"cell": {"a": 6.922, "b": 12.136, "c": 17.951}, "sites": [["Na", "16f", 0.0074, 0.0491, 0.1545], ["Tb", "8d", 0.25, 0.3213, 0], ["W", "8e", 0, 0.25, 0.3207], ["P", "8d", 0.25, 0.0686, 0], ["O", "16f", 0.0386, 0.1297, 0.767], ["O", "16f", 0.0756, 0.1473, 0.0073], ["O", "16f", 0.2085, 0.2272, 0.3777], ["O", "16f", 0.2388, 0.0068, 0.5686]], "relaxed_in": "r²SCAN", "starting_structure": "a calculated one from the Materials Project"}, "ground_state": {"method": "r²SCAN", "program": "our DFT code", "energy_above_hull_meV_per_atom": 25, "band_gap_eV": 5.37, "band_gap_with_spin_orbit_eV": 5.33, "magnetic_order_without_4f_moments": "none"}, "notes_on_the_results": {"notes": ["With 2% less and more volume (steps of 0.02 in ln V), and the shape and atoms relaxed, the pressure changes by +1.35 and −1.22 GPa, which is a bulk modulus of 64.2 GPa. Each 1% of volume changes a by 0.31%, b by 0.24% and c by 0.45%.", "The r²SCAN gap changes by +4 meV when squeezed and by −19 meV when stretched. Those make no single slope. The squeezed side alone gives a dE/d ln V of −0.18 eV and the stretched side −0.93, and neither counts as a result.", "The least direct gap changes by +10 meV when squeezed and by −33 meV when stretched. Those make no single slope. The squeezed side alone gives a dE/d ln V of −0.48 eV and the stretched side −1.63, and neither counts as a result.", "Its elastic constants didn't settle whether the structure is mechanically stable, and these results are for it with its symmetry kept."]}, "run_times": {"this_property": ["Our DFT code, r²SCAN relaxation in a fixed cell, 6 runs (52 atoms, 72 k-points): from 41 s (2 steps) to 1.9 min (6 steps) on 16 vCPUs (Intel Xeon), summing to 8.0 min.", "Our DFT code, r²SCAN single point with band energies, 3 runs (52 atoms, 16 k-points, bands at 40 k-points): 34 to 79 s each on 16 vCPUs (Intel Xeon), summing to 2.9 min.", "Together these used 2.9 vCPU-hours."]}}